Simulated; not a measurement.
{"series": "Ions by the loss of F from GeF2Iₙ, in the gas", "what_changes": "the number of I ligands, n", "about": "These values are gathered from the members' own records, and the series may have further members that aren't given here. A pair of members is compared in the methods that have both. The methods disagree on it if two put it in opposite orders, each by more than any stated margin, and it's otherwise too close to tell if one is within that margin. Signs are counted likewise. A percentage is null where the mean size is within the margin. Agreement between methods doesn't show that they're right.", "quantities": [{"quantity": "the threshold at 0 K of dissociative attachment, with the electron on what is lost, in eV", "methods_and_checks": ["A threshold is the least energy that an electron has to bring for the parts at rest, with no barrier or resonance calculated, and a negative one means that the step gives out energy. Single points in PySCF, in a triple-zeta basis with diffuse functions (quadruple zeta for CCSD(T)), on ωB97X-D3(BJ) structures, with a shared spin–orbit shift and, unless the value is vertical, zero-point energy. A member may never have been made. Each ion has the lowest form that any start reached. Other isomers weren't searched for, and may lie lower. Thresholds of attachment aren't checked against measurements."], "members": [{"member": "e⁻ + GeF2 → GeF + F⁻", "ωB97M-V": 2.3, "PBE0-D3(BJ)": 2.28, "r²SCAN-D4": 2.36, "B2GP-PLYP-D3(BJ)": 2.27, "CCSD(T)": 2.32}, {"member": "e⁻ + GeF2I2 → GeFI2 + F⁻", "ωB97M-V": 1.58, "PBE0-D3(BJ)": 1.54, "r²SCAN-D4": 1.56, "B2GP-PLYP-D3(BJ)": 1.58, "CCSD(T)": 1.71}], "agreement": {"margin": 0.05, "all methods": {"on_each_member's_sign": {"agree": 2, "disagree": 0}, "on_each_pair's_order": {"agree": 1, "disagree": 0}}, "PBE0-D3(BJ) against ωB97M-V": {"on_each_member's_sign": {"agree": 2, "disagree": 0}, "on_each_pair's_order": {"agree": 1, "disagree": 0}, "mean_difference": -0.03, "mean_absolute_difference_as_percent_of_the_mean_size": 1.5, "mean_absolute_difference_in_changes_between_members_as_percent_of_their_mean_size": 2.8}, "r²SCAN-D4 against ωB97M-V": {"on_each_member's_sign": {"agree": 2, "disagree": 0}, "on_each_pair's_order": {"agree": 1, "disagree": 0}, "mean_difference": 0.02, "mean_absolute_difference_as_percent_of_the_mean_size": 2.1, "mean_absolute_difference_in_changes_between_members_as_percent_of_their_mean_size": 11.1}, "B2GP-PLYP-D3(BJ) against ωB97M-V": {"on_each_member's_sign": {"agree": 2, "disagree": 0}, "on_each_pair's_order": {"agree": 1, "disagree": 0}, "mean_difference": -0.015, "mean_absolute_difference_as_percent_of_the_mean_size": 0.8, "mean_absolute_difference_in_changes_between_members_as_percent_of_their_mean_size": 4.2}, "CCSD(T) against ωB97M-V": {"on_each_member's_sign": {"agree": 2, "disagree": 0}, "on_each_pair's_order": {"agree": 1, "disagree": 0}, "mean_difference": 0.075, "mean_absolute_difference_as_percent_of_the_mean_size": 3.9, "mean_absolute_difference_in_changes_between_members_as_percent_of_their_mean_size": 15.3}}}, {"quantity": "the threshold at 0 K of dissociative ionisation, in eV", "methods_and_checks": ["A threshold is the least energy that an electron has to bring for the parts at rest, with no barrier or resonance calculated, and a negative one means that the step gives out energy. Single points in PySCF, in a triple-zeta basis with diffuse functions (quadruple zeta for CCSD(T)), on ωB97X-D3(BJ) structures, with a shared spin–orbit shift and, unless the value is vertical, zero-point energy. A member may never have been made. Each ion has the lowest form that any start reached. Other isomers weren't searched for, and may lie lower. The check that follows covers only the members that are marked as within it. On 16 measured thresholds of dissociative ionisation (of halomethanes, three hydrides and three carbonyls), ωB97M-V is off by a mean of 0.25 eV (2.1%), which passes the limit of 3% that was set beforehand, as do its trends."], "members": [{"member": "e⁻ + GeF2 → GeF⁺ + F + 2 e⁻", "ωB97M-V": 13.06, "PBE0-D3(BJ)": 13.07, "r²SCAN-D4": 13.28, "B2GP-PLYP-D3(BJ)": 13.1, "CCSD(T)": 13.16}, {"member": "e⁻ + GeF2I2 → GeFI2⁺ + F + 2 e⁻", "ωB97M-V": 13.03, "PBE0-D3(BJ)": 12.87, "r²SCAN-D4": 13.01, "B2GP-PLYP-D3(BJ)": 12.94, "CCSD(T)": 13.06}], "agreement": {"margin": 0.05, "all methods": {"on_each_member's_sign": {"agree": 2, "disagree": 0}, "on_each_pair's_order": {"agree": 0, "disagree": 0, "too_close_to_tell": 1}}, "PBE0-D3(BJ) against ωB97M-V": {"on_each_member's_sign": {"agree": 2, "disagree": 0}, "on_each_pair's_order": {"agree": 0, "disagree": 0, "too_close_to_tell": 1}, "mean_difference": -0.075, "mean_absolute_difference_as_percent_of_the_mean_size": 0.7, "mean_absolute_difference_in_changes_between_members_as_percent_of_their_mean_size": null}, "r²SCAN-D4 against ωB97M-V": {"on_each_member's_sign": {"agree": 2, "disagree": 0}, "on_each_pair's_order": {"agree": 0, "disagree": 0, "too_close_to_tell": 1}, "mean_difference": 0.1, "mean_absolute_difference_as_percent_of_the_mean_size": 0.9, "mean_absolute_difference_in_changes_between_members_as_percent_of_their_mean_size": null}, "B2GP-PLYP-D3(BJ) against ωB97M-V": {"on_each_member's_sign": {"agree": 2, "disagree": 0}, "on_each_pair's_order": {"agree": 0, "disagree": 0, "too_close_to_tell": 1}, "mean_difference": -0.025, "mean_absolute_difference_as_percent_of_the_mean_size": 0.5, "mean_absolute_difference_in_changes_between_members_as_percent_of_their_mean_size": null}, "CCSD(T) against ωB97M-V": {"on_each_member's_sign": {"agree": 2, "disagree": 0}, "on_each_pair's_order": {"agree": 0, "disagree": 0, "too_close_to_tell": 1}, "mean_difference": 0.065, "mean_absolute_difference_as_percent_of_the_mean_size": 0.5, "mean_absolute_difference_in_changes_between_members_as_percent_of_their_mean_size": null}}}, {"quantity": "the threshold at 0 K of dissociative attachment, with the electron on what remains, in eV", "methods_and_checks": ["A threshold is the least energy that an electron has to bring for the parts at rest, with no barrier or resonance calculated, and a negative one means that the step gives out energy. Single points in PySCF, in a triple-zeta basis with diffuse functions (quadruple zeta for CCSD(T)), on ωB97X-D3(BJ) structures, with a shared spin–orbit shift and, unless the value is vertical, zero-point energy. A member may never have been made. Each ion has the lowest form that any start reached. Other isomers weren't searched for, and may lie lower. Thresholds of attachment aren't checked against measurements."], "members": [{"member": "e⁻ + GeF2 → GeF⁻ + F", "ωB97M-V": 4.73, "PBE0-D3(BJ)": 4.46, "r²SCAN-D4": 4.53, "B2GP-PLYP-D3(BJ)": 4.7, "CCSD(T)": 4.7}, {"member": "e⁻ + GeF2I2 → GeFI2⁻ + F", "ωB97M-V": 1.09, "PBE0-D3(BJ)": 1.07, "r²SCAN-D4": 1.19, "B2GP-PLYP-D3(BJ)": 1.22, "CCSD(T)": 1.27}], "agreement": {"margin": 0.05, "all methods": {"on_each_member's_sign": {"agree": 2, "disagree": 0}, "on_each_pair's_order": {"agree": 1, "disagree": 0}}, "PBE0-D3(BJ) against ωB97M-V": {"on_each_member's_sign": {"agree": 2, "disagree": 0}, "on_each_pair's_order": {"agree": 1, "disagree": 0}, "mean_difference": -0.145, "mean_absolute_difference_as_percent_of_the_mean_size": 5.0, "mean_absolute_difference_in_changes_between_members_as_percent_of_their_mean_size": 6.9}, "r²SCAN-D4 against ωB97M-V": {"on_each_member's_sign": {"agree": 2, "disagree": 0}, "on_each_pair's_order": {"agree": 1, "disagree": 0}, "mean_difference": -0.05, "mean_absolute_difference_as_percent_of_the_mean_size": 5.2, "mean_absolute_difference_in_changes_between_members_as_percent_of_their_mean_size": 8.2}, "B2GP-PLYP-D3(BJ) against ωB97M-V": {"on_each_member's_sign": {"agree": 2, "disagree": 0}, "on_each_pair's_order": {"agree": 1, "disagree": 0}, "mean_difference": 0.05, "mean_absolute_difference_as_percent_of_the_mean_size": 2.7, "mean_absolute_difference_in_changes_between_members_as_percent_of_their_mean_size": 4.4}, "CCSD(T) against ωB97M-V": {"on_each_member's_sign": {"agree": 2, "disagree": 0}, "on_each_pair's_order": {"agree": 1, "disagree": 0}, "mean_difference": 0.075, "mean_absolute_difference_as_percent_of_the_mean_size": 3.6, "mean_absolute_difference_in_changes_between_members_as_percent_of_their_mean_size": 5.8}}}]}